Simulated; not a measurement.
{"formula": "CaSiO3", "space_group": "C2/c", "property": "electric field gradients and quadrupole couplings", "method": {"name": "r²SCAN", "program": "dft", "known_error": "In our tests on 74 crystals, 83 quadrupole couplings of various elements lay typically 10% from the measured ones, and within 25% four times in five, though small ones can be far off."}, "notes": ["The gradients are for atoms at rest. Vzz is the tensor's principal value of largest size. A coupling is the size of eQVzz/h, for the isotope's tabulated quadrupole moment Q (Stone, IAEA, INDC(NDS)-0833, 2021). A site's number counts its element's sites in the structure's order.", "The remaining notes are on the crystal's structure and ground state.", "A crystal with this formula and space group has been made, but this one began from another, predicted structure, and needn't have the same arrangement of atoms.", "The gap in r²SCAN is typically 20 to 30% too narrow, by our tests."], "caution": "The crystal's structure or ground state is in some doubt; see the notes after the results.", "values": {"sites": {"Ca1": {"Vzz_1e21_V_per_m2": 2.34, "asymmetry": 0.66, "isotope": "43Ca", "quadrupole_coupling_size_MHz": 2.31, "highest_NQR_line_MHz": 0.473}, "Ca2": {"Vzz_1e21_V_per_m2": -5.96, "asymmetry": 0.55, "isotope": "43Ca", "quadrupole_coupling_size_MHz": 5.88, "highest_NQR_line_MHz": 1.22}, "Si": {"Vzz_1e21_V_per_m2": -4.82, "asymmetry": 0.48}, "O1": {"Vzz_1e21_V_per_m2": 4.74, "asymmetry": 0.38, "Vzz_axis": "towards a neighbouring Si", "isotope": "17O", "quadrupole_coupling_size_MHz": 2.93, "highest_NQR_line_MHz": 0.856}, "O2": {"Vzz_1e21_V_per_m2": 4.45, "asymmetry": 0.19, "Vzz_axis": "towards a neighbouring Si", "isotope": "17O", "quadrupole_coupling_size_MHz": 2.76, "highest_NQR_line_MHz": 0.821}, "O3": {"Vzz_1e21_V_per_m2": 8.17, "asymmetry": 0.17, "Vzz_axis": "at 19° to its shortest bond (to Si)", "isotope": "17O", "quadrupole_coupling_size_MHz": 5.05, "highest_NQR_line_MHz": 1.51}}}, "structure": {"cell": {"a": 10.131, "b": 9.532, "c": 5.335, "beta": 104.09}, "sites": [["Ca", "4e", 0, 0.0974, 0.25], ["Ca", "4e", 0, 0.6941, 0.25], ["Si", "8f", 0.2118, 0.4098, 0.2503], ["O", "8f", 0.1254, 0.0996, 0.671], ["O", "8f", 0.1319, 0.2686, 0.1594], ["O", "8f", 0.1565, 0.4807, 0.4955]], "relaxed_in": "r²SCAN", "starting_structure": "a calculated one from the Alexandria database"}, "ground_state": {"method": "r²SCAN", "program": "dft", "energy_above_hull_meV_per_atom": 41, "magnetic_order": "none"}, "notes_on_the_results": {"notes": ["By Löwdin's projections, O1's p orbital along the axis of Vzz holds 1.64 electrons, and the two across it 1.76 each on average; O2's p orbital along the axis of Vzz holds 1.64 electrons, and the two across it 1.76 each on average; O3's p orbital along the axis of Vzz holds 1.59 electrons, and the two across it 1.80 each on average. These counts move charge from anions to cations, so they compare only between sites with like neighbours, and to about 0.03 electron. In our tests such counts followed large changes of a gradient, but not always those of about 10%.", "The remaining notes are on the crystal's structure and ground state.", "The crystal lies 41 meV per atom above another structure of this formula, a measured one (COD 9005777) in space group P-1."]}, "run_times": {"this_property": ["r²SCAN single point with electric field gradients (20 atoms, 144 k-points): 7 s on 16 vCPUs (AMD EPYC).", "r²SCAN single point (20 atoms, 144 k-points): 9 s on 16 vCPUs (AMD EPYC).", "Together these used 4.3 vCPU-minutes."]}}